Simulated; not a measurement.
{"formula": "LaMgZn2In", "space_group": "I-4m2", "property": "electron–phonon coupling and superconductivity", "method": {"name": "Harmonic phonons and their coupling to the electrons by linear response in r²SCAN, without spin–orbit coupling, and then the isotropic Eliashberg equations, with an assumed μ* of 0.13, the conventional value (arXiv:cond-mat/9604124), which we take at the phonons' root mean square energy", "program": "dft", "known_error": "In our tests on 39 superconductors it gave 0.3 to 5.5 times the measured transition temperature, and typically 1.3 times, on 20 its λ was typically 1.5 times the value inferred from experiment, and a few metals that hardly superconduct, or don't, got transitions of up to 12 K."}, "notes": ["The mesh of phonons stands for a supercell 11 Å wide. The electrons' smearing of 0.4 eV, with which the phonons were calculated, can hide a weak charge-density wave. For the sums over the Fermi surface, the phonons and their coupling were interpolated onto a much denser mesh.", "A transition temperature of zero means that none was found down to 0.1 K."], "caution": "Some of these results are doubtful; see the notes after them.", "values": {"electron_phonon_coupling_lambda": 0.36, "lambda_by_the_element_that_moves": {"La": 0.1, "Mg": 0.04, "Zn": 0.14, "In": 0.08}, "three_lowest_branches_share_of_lambda_percent": 28, "most_strongly_coupled_share_of_the_zone_that_gives_half_of_lambda_percent": 45, "superconducting_temperature_K": 0.0, "superconducting_temperature_at_other_mu_star_K": {"0.10": 0.28, "0.16": 0}, "superconducting_temperature_anisotropic_K": 0.0, "sommerfeld_coefficient_with_phonon_enhancement_mJ_per_K2_per_mol_of_formula_units": 7.4, "states_of_both_spins_at_fermi_level_per_eV_per_atom": 0.46, "plasma_energy_eV": 4.5, "root_mean_square_fermi_speed_1e6_m_per_s": 0.62, "coupling_weighted_logarithmic_mean_phonon_energy_meV": 12, "coupling_weighted_root_mean_square_phonon_energy_meV": 15, "lambda_times_mean_square_phonon_energy_meV2": 78, "phonon_energy_below_which_half_of_lambda_lies_meV": 12, "highest_phonon_energy_meV": 31}, "structure": {"cell": {"a": 4.429, "c": 11.463}, "sites": [["La", "2a", 0, 0, 0], ["Mg", "2c", 0, 0.5, 0.25], ["Zn", "4e", 0, 0, 0.3939], ["In", "2d", 0, 0.5, 0.75]], "relaxed_in": "r²SCAN", "starting_structure": "a calculated one from the Alexandria database"}, "ground_state": {"method": "r²SCAN", "program": "dft", "energy_above_hull_meV_per_atom": 0, "magnetic_order": "none"}, "notes_on_the_results": {"notes": ["With an eighth of the points on the mesh for the Fermi surface, λ comes out within 1%. The full mesh's density of states is within 3% of the converged one. The phonons' own mesh wasn't refined. The phonons were calculated directly at none of the wavevectors that would double the primitive cell, so an instability there could be missed."]}, "run_times": {"this_property": ["r²SCAN single point, 2 runs (5 atoms): 4 s (75 k-points) and 6 s (864 k-points) on 4 vCPUs (AMD EPYC).", "r²SCAN relaxation (5 atoms, 400 k-points, 2 steps): 6 s on 4 vCPUs (AMD EPYC).", "r²SCAN DFPT electron–phonon coupling with its ground state, Boltzmann resistivity and Eliashberg equations (5 atoms, 243 k-points, 9-point q-mesh, 4,608-point fine k- and q-mesh): 1.7 h on 16 vCPUs (Intel Xeon).", "Together these used 28 vCPU-hours."]}}